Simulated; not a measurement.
{"formula": "Cd4BeTe5", "space_group": "I-4", "property": "lattice thermal conductivity", "of": {"temperature_K": 600}, "method": {"name": "the phonons' Boltzmann equation with three-phonon, four-phonon and isotope scattering, and wave-like tunnelling between branches, on forces from r²SCAN+rVV10", "program": "The DFT code, phono3py 4.13 and FourPhonon 1.3, with our own scripts for the force constants", "known_error": "In our tests near 300 K, some in PBEsol, crystals that were too anharmonic for this method or had imaginary modes came out at 0.3 to 4 times the measured value."}, "notes": ["Cd and Be are ordered here on sites with like surroundings, over which a real sample may mix them at random. The conductivity is the ordered model's. Scattering by disorder is left out, so the disordered alloy's may be several times lower, above all where it mixes unlike masses.", "An element's sites are numbered in the order in which the structure lists them.", "Wavevectors q are in the reciprocal axes of the conventional cell.", "The values leave out spin–orbit coupling.", "The remaining notes are on the crystal's structure and ground state.", "The gap in r²SCAN+rVV10 is typically 20 to 30% too narrow, by our tests.", "With spin–orbit coupling a gap in r²SCAN+rVV10 is usually too narrow, so it needn't be nearer the real one than the gap without."], "caution": "Some of these results are doubtful; see the notes after them.", "values": {"conductivity_W_per_m_K": null}, "structure": {"cell": {"a": 9.977, "c": 6.362}, "sites": [["Cd", "8g", 0.1027, 0.2914, 0.4993], ["Be", "2a", 0, 0, 0], ["Te", "2c", 0, 0.5, 0.25], ["Te", "8g", 0.0872, 0.817, 0.7801]], "relaxed_in": "r²SCAN+rVV10", "starting_structure": "a calculated one, made by putting other elements into a structure from the Materials Project or the Crystallography Open Database and relaxing it with the learned potential PET-OMat"}, "ground_state": {"method": "r²SCAN+rVV10", "program": "dft", "energy_above_hull_meV_per_atom": 11, "magnetic_order": "none"}, "notes_on_the_results": {"notes": ["The conductivity isn't settled, since in displacements as large as thermal motion's at 600 K the cubic forces are 32.5% of the harmonic ones, and we trust force constants of the lattice at rest only up to 30%. Its phonons' widths are on average 4.2% of their frequencies. The fitted force constants give no imaginary phonon.", "The solution itself came to 1.56 W/(m K), as a mean over directions. That and the figures below may be far off, and count as no values. In our tests, crystals that were too anharmonic mostly came out at 0.4 to 0.9 times their measured conductivities, but CuI at 4 times. The force constants were fitted to the forces in 142 randomly displaced supercells, with Born charges found by perturbation theory with r²SCAN.", "By direction, the solution came to 1.65 W/(m K) in the plane of a and b, and 1.38 along c.", "The heat capacity is 1.29 MJ/(m³ K). In displacements as large as classical thermal motion's, the cubic forces are 32% of the harmonic ones. The strongest bonds set that figure, which says little of a loosely held atom. Over all the modes, most of which carry little heat, the phonons' widths are on average 4.2% of their frequencies, and would be 1.9% without four-phonon scattering. Four-phonon collisions make 30% of the scattering of those that carry the heat.", "Half of the heat is carried by phonons below 20 cm⁻¹, and nine tenths below 51, in a spectrum that reaches 424 and whose widest gap runs from 165 to 406. Half is carried by free paths of over 85 nm, in modes that hold 0.33% of the heat capacity. Half is carried by phonons that are faster than 1.8 km/s, and half by those that live longer than 41 ps. These medians follow whichever modes still carry the heat, so more scattering can raise them.", "By frequency, in steps of 10 cm⁻¹ from zero, the shares of the heat are 9, 41, 27, 10, 2, 2, 1, 2 and 2%, with 3% above 90. By branch, counted from the lowest at each wavevector, the first 6 carry 33, 29, 24, 1, 1 and 1%, and the other 24 together 11%.", "These are the 8 modes with the largest shares of the heat on this mesh of 882 wavevectors, each with its number of equivalent wavevectors, its frequency, speed and lifetime, and their joint share: branch 3 at q = (1/7, 0, 0), ×4, 16 cm⁻¹, 3.4 km/s, 110 ps, 8.3%; branch 1 at q = (1/7, 0, 0), ×4, 8 cm⁻¹, 2.1 km/s, 170 ps, 5.3%; branch 3 at q = (1/7, 0, 1/9), ×8, 27 cm⁻¹, 3.4 km/s, 27 ps, 4.3%; branch 2 at q = (1/7, 0, 0), ×4, 9 cm⁻¹, 2.0 km/s, 130 ps, 3.7%; branch 2 at q = (1/7, 0, 1/9), ×8, 15 cm⁻¹, 2.2 km/s, 53 ps, 3.6%; branch 1 at q = (1/7, 0, 1/9), ×8, 10 cm⁻¹, 1.5 km/s, 110 ps, 3.4%; branch 3 at q = (1/7, 1/7, 0), ×4, 23 cm⁻¹, 3.3 km/s, 50 ps, 3.3%; branch 3 at q = (0, 0, 1/9), ×2, 19 cm⁻¹, 3.2 km/s, 64 ps, 3.1%. The modes nearest Γ also stand for the longer waves that the mesh misses, so their shares, and those of the lowest frequencies, depend on the mesh. The four-phonon rates are sampled at random, so the lifetime and share of a mode that is scattered mostly that way can be far off.", "It would be 66% higher without four-phonon scattering, the same with one isotope of each element, and the same by relaxation times, which treat every collision as resisting the flow. The rise without four-phonon scattering is more than those collisions' share suggests, partly since it rests on modes with little other scattering, which are sampled coarsely. Tunnelling between modes gives 8% of it, or 0.13 W/(m K), which is left out of the shares of the heat above. Our own correction for the longest sound waves, which phono3py's mesh samples poorly, gives 16% of the conductivity. In grains of 100 nm, whose walls scatter every phonon, it is 0.90 W/(m K), or 58% as much. Of the heat in those grains, tunnelling aside, half is carried below 26 cm⁻¹ and nine tenths below 79, and the lowest three branches carry 75%. With the bulk crystal's tunnelling, the conductivity within such a grain is 0.93 W/(m K) along a, 0.93 along b and 0.86 along c. Tunnelling isn't calculated again for the mean values without four-phonon scattering, with one isotope of each element and in grains, but is held at 0.13 W/(m K).", "By the fitted force constants, the lowest optical mode at Γ is 44 cm⁻¹, moving the atoms mostly perpendicular to c, with 60% of its kinetic energy on Cd and 40% on Te (40% on Te2); and the lowest mode of the waves that double the cell, at q = (1/2, 0, 1/2), is 30 cm⁻¹, with 51% of its kinetic energy on Cd and 49% on Te (36% on Te2 and 13% on Te1). Under 40 cm⁻¹ the fit can be off by tens of cm⁻¹, and can hide a weak instability.", "At 600 K its phonons are strongly damped. Heat then also shifts their frequencies, which is left out, and can change the value by a third or more.", "A separate calculation of its harmonic spectrum, by frozen waves, found no imaginary mode at its own wavevectors."]}, "run_times": {"this_property": ["Drawing of randomly displaced supercells: 2 s on 4 vCPUs (AMD EPYC).", "r²SCAN+rVV10 single point, 138 runs: from 8 s (30 atoms, 9 k-points) to 45 s (50 atoms, 2×2×2 k-mesh) on 16 vCPUs, summing to 45 min.", "r²SCAN+rVV10 single point, 8 runs (30 atoms, 6 k-points): 27 to 50 s each on 4 vCPUs (AMD EPYC), summing to 5.1 min.", "r²SCAN DFPT permittivity and Born charges with their ground state (10 atoms, 45 k-points, 6×6×6 k-mesh for the density and further k-points of its own for the field's response): 5.7 min on 4 vCPUs (Intel Xeon 6975P-C).", "phono3py and FourPhonon, phonon Boltzmann transport with three-phonon scattering and randomly sampled four-phonon processes, after a fit of force constants to given forces (10 atoms, 882 three-phonon q-points): 5.6 min on 16 vCPUs (Intel Xeon).", "Together these used 14 vCPU-hours."]}}